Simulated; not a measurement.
{"formula": "Fe2Ni2Pd3", "space_group": "C2/m", "property": "magnetic ground state among collinear orders", "method": {"name": "r²SCAN", "program": "dft", "known_error": "On metals of V to Ni other than oxides and halides in our tests, it told rightly whether a magnet has a net moment or is an antiferromagnet in 82 of 96, made strong magnets' net moments 14% too large on average, and gave moments to 13 of 22 that have no magnetic order. Its competing phases and elements may have used any of our builds. Put on one zero, their energies agreed within 0.13 meV per atom in nine of ten, but about one magnetic run in fifty ended in another state."}, "notes": ["The moments are spins alone, and a site's is that within a sphere whose radius is about 0.4 of its atom's shortest bond.", "A label such as Pd1 counts that element's sites, in the structure's order.", "Moments that are too large can reverse the polarisation's sign, as they do in iron.", "r²SCAN puts the magnetic metals Cr, Fe and Co too low in energy beside many of their compounds, so one that has been made can seem unstable, most of all where that element is among its competing phases.", "In our tests r²SCAN made most magnetic metals' net moments too large, a few by over half. A weak moment can be several times too large, and even a large one may not be real."], "caution": "Some of these results are doubtful; see the notes after them.", "values": {"magnetic_order": "ferromagnetic", "kind_of_order_is_decided_in_this_method": true, "net_moment_μB_per_formula_unit": 8.85, "magnetisation_T": 1.13, "site_moments_μB": {"Fe": 3.32, "Ni": 0.85, "Pd1": 0.3, "Pd2": 0.31}, "spin_polarisation_at_fermi_level_percent": -65, "list_of_orders": [{"order": "parallel spins", "energy_meV_per_magnetic_atom": 0}, {"order": "spins opposed in all of the Fe–Fe pairs at 2.96 Å, all at 3.65 Å, none at 3.81 Å and none at 4.27 Å", "energy_meV_per_magnetic_atom": 43}, {"order": "spins opposed in none of the Fe–Fe pairs at 2.96 Å, all at 3.65 Å, none at 3.81 Å and none at 4.27 Å", "energy_meV_per_magnetic_atom": 59}, {"order": "spins opposed in all of the Fe–Fe pairs at 2.96 Å, none at 3.65 Å, none at 3.81 Å and none at 4.27 Å", "energy_meV_per_magnetic_atom": 68}]}, "structure": {"cell": {"a": 8.248, "b": 3.811, "c": 5.919, "beta": 100.52}, "sites": [["Fe", "4i", 0.2926, 0, 0.8284], ["Ni", "4i", 0.1442, 0, 0.4357], ["Pd", "2a", 0, 0, 0], ["Pd", "4i", 0.416, 0, 0.2797]], "relaxed_in": "r²SCAN", "starting_structure": "a calculated one from the Alexandria database"}, "ground_state": {"method": "r²SCAN", "program": "dft", "energy_above_hull_meV_per_atom": 74}, "notes_on_the_results": {"notes": ["By their coarse meshes of k-points, the list's energies can be several meV off.", "The polarisation is averaged over about 0.1 eV, and is negative since it favours the minority spin.", "This is the lowest state found from 15 collinear starts. The list's distances and energies, per Fe or Ni atom, are from rougher runs with fewer k-points, on the structure relaxed from parallel spins. With the two compared states relaxed and with the full k-points, the best other state lies 41 meV per Fe or Ni atom higher. The list leaves out further states, from +75 up."]}}